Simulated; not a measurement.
{"formula": "AuSb", "space_group": "Cmcm", "property": "Mössbauer parameters", "of": {"nucleus": "197Au"}, "method": {"name": "r²SCAN+rVV10", "program": "dft", "known_error": "Those of linear gold(I) were 11 to 38% too small, and those of square-planar gold(III) up to 1.9 mm/s off, most of all where the measured one is near zero."}, "notes": ["Spin–orbit coupling is left out, which can move the gradients at and beside Au and Sb. In our tests it moved some heavy elements' by next to nothing, and Bi's in Bi₂Se₃ by over half.", "The line was fitted to shifts from −1.47 to +2.45 mm/s, so one outside that range may be further off."], "caution": "The crystal's structure or ground state is in some doubt; see the notes after the results.", "structure": {"cell": {"a": 5.491, "b": 7.608, "c": 4.545}, "sites": [["Au", "4c", 0, 0.1062, 0.25], ["Sb", "4c", 0, 0.6948, 0.25]], "relaxed_in": "r²SCAN+rVV10", "starting_structure": "a calculated one from the Alexandria database"}, "values": {"sites": {"Au": {"isomer_shift_mm_per_s": null, "quadrupole_splitting_mm_per_s": -1.64, "Vzz_1e21_V_per_m2": -14.2, "asymmetry": 0.74, "Vzz_axis": "along c"}}}, "ground_state": {"method": "r²SCAN+rVV10", "program": "dft", "energy_above_hull_meV_per_atom": 58, "magnetic_order": "none"}, "notes_on_the_results": {"notes": ["The parameters are for atoms at rest. Velocities are for the γ ray of 77.3 keV. The splitting has the sign of eQVzz, for the ground level's tabulated quadrupole moment Q of +547 mb (Stone, IAEA, INDC(NDS)-0833, 2021).", "At Au the isomer shift comes out as +2.64 mm/s.", "By Löwdin's projections in the DFT code, Au's d orbitals hold 9.61 electrons, and dxy + dx²−y² − (dxz + dyz)/2 − dz² is +0.04, with z along the axis of Vzz. These counts move charge from anions to cations, so they compare only between sites with like neighbours, and to about 0.03 electron. A positive imbalance makes Vzz more positive, but uneven p orbitals, which aren't counted, often outweigh it.", "The isomer shift is against a source in Pt, from the density at the nucleus by a straight line that is fitted to the measured shifts of 12 sites. It misses those by nearly a fifth of their range, so the shift isn't given as a value.", "The remaining notes are on the crystal's structure and ground state.", "Another structure of this formula, one from Alexandria in space group Fm-3m, lies 26 meV per atom below the crystal."]}, "run_times": {"this_property": ["r²SCAN+rVV10 single point with electric field gradients (4 atoms, 10,800 k-points): 36 s on 16 vCPUs (Intel Xeon).", "r²SCAN+rVV10 single point with electric field gradients on a coarser k-mesh as a check (4 atoms, 4,050 k-points): 86 s on 4 vCPUs (Intel Xeon).", "r²SCAN+rVV10 single point (4 atoms, 2,352 k-points): 20 s on 16 vCPUs (Intel Xeon).", "Together these used 21 vCPU-minutes."]}}